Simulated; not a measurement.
{"formula": "CuGa2Al6", "space_group": "Immm", "property": "relaxed structure and formation energy", "method": {"name": "r²SCAN", "program": "dft", "known_error": "On alloys and other crystals with few anions or none in our tests, it missed measured formation enthalpies by 0.05 eV per atom and volumes by 1.5% on average. Its competing phases and elements may have used any of our builds. Put on one zero, their energies agreed within 0.13 meV per atom in nine of ten, but about one magnetic run in fifty ended in another state."}, "notes": ["A learned potential took the relaxation's first steps, and DFT finished it. No distortion of lower symmetry was looked for, except any that an order of spins or orbitals brings, so the crystal may be unstable against one.", "The hull is built from a list of measured and predicted phases of these elements, in the same method. Most of those were relaxed by a learned potential and then loosely by DFT, which in a few left the potential's cell as it was.", "In our tests the cohesive energies of 22 transition metals missed by 0.4 eV per atom on average, and a compound carries its elements' errors in proportion.", "The states at the Fermi level are averaged over about 0.1 eV.", "A label such as Al1 counts that element's sites, in the structure's order.", "The formation energy is relative to fcc Cu, α-Ga and fcc Al.", "Our list of phases has no other structure of this formula, so none was compared."], "structure": {"cell": {"a": 4.213, "b": 5.978, "c": 12.589}, "sites": [["Cu", "2a", 0, 0, 0], ["Ga", "4i", 0, 0, 0.3333], ["Al", "4h", 0, 0.2684, 0.5], ["Al", "8l", 0, 0.2411, 0.1587]], "relaxed_in": "r²SCAN", "before_relaxation": {"source": "a calculated one from the Alexandria database", "space_group": "C2/m", "cell": {"a": 13.313, "b": 6.068, "c": 4.25, "beta": 107.96}, "sites": [["Cu", "2a", 0, 0, 0], ["Ga", "4i", 0.3337, 0, 0.3379], ["Al", "4h", 0, 0.2312, 0.5], ["Al", "8j", 0.1591, 0.2418, 0.1555]]}}, "values": {"formation_energy_eV_per_atom": -0.027, "energy_above_hull_meV_per_atom": 43, "cohesive_energy_eV_per_atom": 3.49, "band_gap_eV": 0.0, "states_at_fermi_level_per_eV_per_atom": 0.26, "unenhanced_sommerfeld_coefficient_mJ_per_K2_per_mol_of_atoms": 0.61, "density_g_per_cm3": 3.82, "volume_Å3_per_atom": 17.62, "magnetic_order": "none", "dimensions_of_bonding": 3, "is_polar": false, "nearest_neighbours_Å": {"Cu–Al": 2.46, "Ga–Al": 2.62}, "neighbours": {"Cu": "8 Al (4 at 2.46 and 4 at 2.52 Å) [cube]", "Ga": "8 Al (4 at 2.62, 2 at 2.63 and 2 at 2.64 Å) [cube]", "Al1": "2 Cu at 2.52 Å, 2 Ga at 2.64 Å and 6 Al (1 at 2.77, 4 at 2.90 and 1 at 3.21 Å)", "Al2": "1 Cu at 2.46 Å, 3 Ga (2 at 2.62 and 1 at 2.63 Å) and 6 Al at 2.88 to 3.12 Å"}, "lowest_mixture_of_other_formulas": [{"formula": "Al", "share_of_atoms": 0.444}, {"formula": "CuAl2", "space_group": "Fm-3m", "share_of_atoms": 0.333, "formation_energy_eV_per_atom": -0.211, "structure_is_from": "the Materials Project"}, {"formula": "Ga", "share_of_atoms": 0.222}], "energy_above_that_mixture_meV_per_atom": 43}, "notes_on_the_results": {"notes": ["The crystal's relaxation began in space group C2/m with 9 atoms in the primitive cell, and ended within 0.03 Å of the higher symmetry of space group Immm.", "No moments survive from a start with parallel spins."]}, "run_times": {"relaxation_and_ground_state": ["The learned potential PET-MAD, first guess at the structure, which DFT may not use (9 atoms): 24 s on 4 vCPUs (Intel Xeon).", "r²SCAN single point, 4 runs (9 atoms): from 6 s (192 k-points, light settings) to 16 s (540 k-points) on 4 vCPUs (AMD EPYC), summing to 46 s.", "r²SCAN relaxation, 3 runs (9 atoms): from 9 s (243 k-points, 6 steps) to 14 s (224 k-points, 9 steps) on 16 vCPUs (AMD EPYC), summing to 32 s.", "r²SCAN single point with band energies (9 atoms, 320 k-points, bands at 233 k-points): 8 s on 16 vCPUs (AMD EPYC).", "Together these used 15 vCPU-minutes."]}}